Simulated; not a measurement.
{"formula": "ScZr2Ir3", "space_group": "P-3m1", "property": "Bader charges", "method": {"name": "r²SCAN, with Bader's analysis of the density", "program": "our DFT code", "known_error": "In our tests on over 100 crystals, our DFT code's and VASP's mean charges of an element differed by 0.01 e in the median, and by about 0.3 e at most, in perchlorates, where our DFT code's match a calculation with all the electrons."}, "notes": ["Sites are numbered by element in the order of the structure's list, and are given only where an element's atoms differ by 0.05 e or more.", "A Bader charge is not an oxidation state: in a salt it's usually smaller, and in an alloy it also counts how the atoms share the space.", "Our own script averages the atoms' charges, and gives any maximum of the density on a bond between two like atoms of a non-metal or metalloid to those atoms.", "Electrons between the atoms, as in an electride, count as an atom's unless the density has a maximum there.", "The values leave out spin–orbit coupling."], "structure": {"cell": {"a": 4.629, "c": 5.667}, "sites": [["Sc", "1a", 0, 0, 0], ["Zr", "2d", "1/3", "2/3", 0.3271], ["Ir", "1b", 0, 0, 0.5], ["Ir", "2d", "1/3", "2/3", 0.8278]], "relaxed_in": "r²SCAN", "starting_structure": "a calculated one from the Alexandria database"}, "values": {"mean_charges_e": {"Sc": 1.63, "Zr": 1.75, "Ir": -1.71}, "charges_of_unlike_sites_e": {"Ir1": -1.68, "Ir2": -1.73}, "mean_basin_volumes_Å3": {"Sc": 9.8, "Zr": 12.5, "Ir": 23.5}}, "ground_state": {"method": "r²SCAN", "program": "our DFT code", "energy_above_hull_meV_per_atom": 84, "magnetic_order": "none"}, "run_times": {"this_property": ["Our DFT code, r²SCAN single point with Bader charges (6 atoms, 972 k-points): 23 s on 4 vCPUs (Intel Xeon)."]}}